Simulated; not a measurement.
{"formula": "RbBr", "space_group": "Fm-3m", "property": "the elastic constants, and the bulk, shear and Young's moduli", "method": {"name": "small strains, starting from the crystal as relaxed in r²SCAN+rVV10", "program": "our DFT code", "run_in": "r²SCAN+rVV10", "as_run": ["Our DFT code strained the relaxed crystal, in r²SCAN+rVV10."], "in_general": "The cell is strained slightly along each independent direction, its atoms are relaxed, and the elastic constants are read from the stresses, in the ground state's own method and magnetic order. The moduli are Hill's means for a dense polycrystal at 0 K. They say how a perfect crystal gives at first, and nothing of when it yields or breaks. Our DFT code, VASP or ABINIT gives the forces and stresses, and our own scripts fit the constants to them. Outside our DFT code they also relax the atoms, and they correct VASP's stress for its cutoff."}, "notes": ["Our DFT code strained the relaxed crystal, in r²SCAN+rVV10."], "caution": "Some of these results are doubtful; see the notes after them.", "structure": {"cell": {"a": 6.847}, "sites": [["Rb", "4a", 0, 0, 0], ["Br", "4b", 0.5, 0.5, 0.5]], "relaxed_in": "r²SCAN+rVV10", "starting_structure": "a measured one from the Crystallography Open Database"}, "values": {"bulk_modulus_in_GPa": 16, "shear_modulus_in_GPa": 7, "Young's_modulus_in_GPa": 19}, "notes_on_the_results": {"notes": ["Elastic constants in GPa (atoms relaxed under strains of about 1%): C₁₁ = 40.4, C₁₂ = 3.5, C₄₄ = 3.6.", "A polycrystal, by Hill's mean: bulk modulus 15.8 GPa, shear modulus 7.5 GPa, Young's modulus 19.3 GPa, Poisson's ratio 0.30. The crystal is so anisotropic that the mean is only a rough guide, since Reuss's and Voigt's bounds put the shear modulus between 5.4 and 9.6 GPa."]}, "run_times": {"this_calculation": ["Our DFT code, r²SCAN+rVV10 relaxation in a fixed cell for the elastic constants, 2 runs (2 atoms, 6×6×6 k-mesh, 1 step): 5 to 11 s each on 4 vCPUs (Intel Xeon)."]}}